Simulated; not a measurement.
{"formula": "YNi2Si", "space_group": "P6_3/mmc", "property": "plasma frequency and Fermi velocity", "method": {"name": "r²SCAN", "program": "The DFT code and BoltzTraP2 26.3.1", "known_error": "In our tests on 28 metals, its plasma frequencies missed the measured ones by 13% in the median and were mostly too high, most of all in the magnets Fe and FeSn, at 1.7 and 2.6 times the measured."}, "notes": ["BoltzTraP2 interpolated the bands from 864 irreducible k-points. The sums over the Fermi surface are at 300 K, without spin–orbit coupling. The plasma frequency is Drude's, unscreened. All electrons are taken to have one mean free path λ, which isn't calculated. Correlations that make electrons heavier are left out."], "values": {"plasma_frequency_eV": 5.3, "rms_fermi_velocity_1e5_m_per_s": 5.29, "resistivity_times_mean_free_path_1e-16_ohm_m2": 10.4, "lowest_plasma_frequency_eV": 4.06, "highest_plasma_frequency_eV": 5.83, "resistivity_times_mean_free_path_along_best_axis_1e-16_ohm_m2": 8.77, "resistivity_times_mean_free_path_along_worst_axis_1e-16_ohm_m2": 16.7}, "structure": {"cell": {"a": 3.965, "c": 9.258}, "sites": [["Y", "2c", "1/3", "2/3", 0.25], ["Ni", "4f", "1/3", "2/3", 0.5526], ["Si", "2a", 0, 0, 0]], "relaxed_in": "r²SCAN", "starting_structure": "a calculated one from the Alexandria database"}, "ground_state": {"method": "r²SCAN", "program": "dft", "energy_above_hull_meV_per_atom": 0, "magnetic_order": "none"}, "notes_on_the_results": {"notes": ["The plasma frequency is 5.83 eV in the ab plane and 4.06 along c, with a root mean square of 5.30. On their own k-mesh, these sums have 0.61 states per eV and atom at the Fermi level.", "The resistivity times λ is 8.77 × 10⁻¹⁶ Ω m² in the ab plane and 16.7 along c, with a harmonic mean of 10.4."]}, "run_times": {"this_property": ["r²SCAN single point with band energies, 2 runs (8 atoms, 500 k-points): 12 s (bands at 57 k-points) and 19 s (bands at 132 k-points) on 4 vCPUs (AMD EPYC).", "r²SCAN single point with band energies, 5 runs (8 atoms, 500 k-points): from 8 s (bands at 336 k-points) to 12 s (bands at 864 k-points) on 16 vCPUs (AMD EPYC), summing to 46 s.", "BoltzTraP2, band interpolation and Boltzmann transport, 4 runs (8 atoms, 6 bands): from 9 s (57 irreducible k-points) to 13 s (864 irreducible k-points) on 4 vCPUs (AMD EPYC), summing to 40 s.", "Together these used 17 vCPU-minutes."]}}